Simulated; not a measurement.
{"material": "amorphous SiO₂/largely crystalline HfO₂ with an oxide layer of 50% In and 50% Mo", "family": "dipole layers between amorphous silica and largely crystalline hafnia", "design": {"dopant": "Mo", "codopant": "In", "share": 50}, "added_cations_1e14_per_cm2": {"In": 3.63, "Mo": 3.63}, "method": "Learned potentials made this structure. NEP89 quenched the two films, and PET-MAD relaxed them, and then, with every mass set to 25 u, melted the middle of the stack at 5000 K, held it at 3200 K for 4.5 ps, cooled it to 1400 K in 9 ps and then to 100 K, and relaxed it. r²SCAN at 500 eV (PAW, Γ point, dipole correction) then relaxed it for up to 12 steps, towards 0.12 eV/Å. Atoms tagged 0 stayed where the potentials put them, and those tagged 2 moved as one body. The undoped stacks' and crystalline oxides' values were calculated beforehand in the DFT code, with the same PAW files. A threshold shift is the vacuum step of a blank, which is the same stack with a layer of HfO₂, less this stack's.", "check_against_measurements": "This method missed its check: for six elements, differences between mean shifts were 0.32 V off, where 0.25 was allowed and predicting no change gives 0.44. That supports a large change's direction, and not its size. The other quantities are unchecked. No measured shift was compared for In. No measured shift was compared for Mo.", "limits": "There is no silicon channel, gate metal or fixed charge, and the layer was put at the interface by hand. The potentials have no explicit long-range electrostatics. PET-MAD's energies favour large dipoles more than r²SCAN's do, so it probably exaggerates differences between layers. The slab's free faces can set its gap. The melt's height is fixed by an assumed volume for each oxide, which the added thickness mostly repeats.", "note": "This is one small glass. Its step scatters from glass to glass by 0.6 to 1.2 V, depending on the layer, so only the mean of many is a prediction. A state's shares are as the DFT code divides it among the atoms, and another division would give other shares.", "zero_of_the_shifts": "The blank only adds HfO₂ to HfO₂, which should shift nothing, yet its vacuum step lies 0.26 ± 0.05 V from that of the stack with no layer, for an unknown cause. So the zero of these shifts is unsure by about that much, and those from the blank were mostly more negative than the measured ones. This layer's mean shift is negative from the blank and positive from the stack with no layer, so the calculation doesn't show which way it moves a threshold.", "threshold_shift_of_all_cells_V": {"mean": -0.236, "standard_error": 0.079, "cells": 126, "mean_from_the_stack_with_no_layer": 0.022}, "r2SCAN": {"vacuum_step_hafnia_less_silica_eV": -2.187, "slab_gap_eV": 2.305, "highest_filled_state_shares": {"O": 0.95, "Si": 0.04, "Hf": 0.0, "Mo": 0.0, "In": 0.01}, "lowest_empty_state_shares": {"O": 0.37, "Si": 0.0, "Hf": 0.02, "Mo": 0.58, "In": 0.02}, "threshold_shift_V": 1.212, "largest_force_left_eV_per_angstrom": 0.206, "dopants": {"In": {"effective_coordination_number": 4.35, "oxygen_bond_angstrom": 2.102, "share_of_its_oxygens_on_Si": 0.25, "share_of_its_oxygens_on_Hf": 0.62}, "Mo": {"effective_coordination_number": 4.11, "oxygen_bond_angstrom": 1.802, "share_of_its_oxygens_on_Si": 0.11, "share_of_its_oxygens_on_Hf": 0.5}}, "Si_O_Si_bridges": 46, "oxygens_on_one_Si": 5, "O_O_bonds": 0}, "structure_from_the_learned_potentials": {"cell_angstrom": [10.5, 10.5, 30.0], "elements": "O O O O O O Si O Si Si Si O O O O O Si Si Si O O O O O O Si Si Si O O O Si O O O O Si O O O O Si O O O O Si Si O O Si Si O O Si O O O O O Si Si Si Si O O O Si O O O Si O O Hf O O Hf O Hf O O O Hf O Hf O O O O Hf O Hf Hf Hf Hf O O O O O O Hf O O O Hf O Hf O O O O Hf O O Hf Hf O O O Hf O O Hf O Hf O O O Hf Hf O O O Hf Hf O O O O Hf O O O O O O O Mo O O O Mo O O O O Mo O O In In O O In O Mo In O", "tags": "10111001101101000101001001100010000101111001000010001111001111100101010121112212222122111221211121121122211112112222121221122112211122122111222111111111111111111111111111", "positions_angstrom": [[7.764, 2.645, 9.707], [5.072, 6.774, 6.443], [5.919, 5.749, 9.678], [7.923, 4.388, 11.589], [0.463, 9.878, 9.886], [7.881, 7.636, 6.106], [1.552, 8.604, 6.449], [5.888, 8.289, 10.681], [4.318, 5.456, 9.674], [4.148, 9.952, 6.281], [8.167, 0.135, 11.644], [3.617, 6.663, 10.355], [2.979, 3.093, 6.351], [2.482, 6.331, 12.396], [3.766, 5.393, 8.173], [9.77, 1.144, 8.538], [4.413, 2.364, 6.582], [5.732, 8.844, 12.183], [8.202, 1.289, 8.942], [4.084, 4.083, 10.498], [1.189, 4.68, 7.932], [5.832, 3.13, 6.274], [0.904, 8.124, 11.917], [2.469, 7.542, 7.313], [9.342, 5.638, 5.385], [2.173, 7.242, 10.959], [3.192, 10.087, 11.359], [9.357, 4.074, 5.832], [6.7, 7.83, 8.298], [0.802, 9.751, 7.312], [1.135, 6.607, 9.814], [0.252, 5.694, 8.793], [4.373, 0.968, 5.734], [9.897, 6.681, 7.793], [2.63, 5.498, 5.85], [8.081, 6.861, 10.441], [3.447, 0.871, 8.735], [8.242, 1.703, 12.081], [3.489, 2.85, 12.772], [5.935, 2.715, 11.707], [9.649, 6.077, 12.36], [7.42, 2.819, 6.554], [1.883, 1.278, 8.552], [5.042, 4.895, 12.985], [0.444, 3.66, 5.744], [4.423, 2.023, 8.17], [1.805, 4.212, 6.476], [0.62, 0.262, 8.552], [6.956, 9.883, 12.398], [3.784, 10.035, 7.874], [9.432, 7.019, 6.253], [6.34, 7.835, 6.72], [4.358, 9.689, 12.426], [9.76, 4.917, 9.826], [6.64, 7.196, 9.772], [5.116, 9.709, 17.311], [8.34, 2.939, 5.146], [7.462, 1.465, 7.487], [2.776, 8.779, 10.542], [3.763, 0.685, 10.31], [4.647, 3.629, 11.93], [8.865, 5.558, 11.005], [5.886, 6.083, 13.815], [3.541, 6.37, 6.898], [8.438, 3.956, 7.23], [7.881, 0.09, 10.008], [2.795, 9.296, 5.576], [7.48, 2.882, 11.277], [5.598, 9.187, 6.156], [9.6, 10.033, 12.072], [0.24, 7.899, 5.709], [0.559, 9.648, 11.486], [7.759, 3.054, 22.836], [4.887, 2.345, 18.43], [3.392, 6.5, 20.015], [8.638, 2.859, 18.437], [7.759, 10.055, 22.837], [3.921, 1.3, 23.333], [8.35, 8.267, 13.842], [1.255, 6.549, 24.428], [7.803, 1.302, 24.793], [10.287, 6.551, 23.034], [10.286, 3.051, 23.036], [8.396, 3.062, 20.469], [2.55, 4.8, 24.804], [1.256, 3.049, 24.429], [3.359, 8.244, 21.232], [2.488, 5.661, 15.293], [9.293, 2.99, 15.622], [7.802, 4.802, 24.791], [6.51, 3.049, 24.423], [3.908, 1.288, 21.174], [9.173, 4.8, 23.321], [1.036, 4.516, 18.698], [2.958, 10.047, 20.568], [0.472, 10.15, 18.749], [0.109, 1.3, 24.849], [8.93, 5.031, 21.195], [1.334, 3.228, 17.244], [5.363, 1.299, 24.854], [9.032, 10.234, 19.036], [1.795, 0.086, 12.08], [1.256, 10.049, 24.429], [0.109, 4.801, 24.85], [2.509, 6.553, 22.847], [5.496, 7.239, 20.451], [4.003, 5.444, 16.708], [6.564, 4.202, 20.43], [4.853, 2.994, 20.332], [10.285, 10.049, 23.038], [9.086, 1.331, 21.271], [1.364, 5.852, 20.386], [5.034, 10.05, 23.041], [6.51, 6.549, 24.422], [2.55, 1.303, 24.806], [5.362, 8.299, 24.854], [10.121, 6.883, 20.251], [9.173, 1.3, 23.321], [3.6, 8.409, 18.722], [2.508, 3.054, 22.846], [7.76, 6.554, 22.836], [6.987, 6.078, 20.943], [0.706, 8.408, 19.679], [2.55, 8.302, 24.803], [3.922, 8.299, 23.332], [8.931, 8.34, 21.245], [5.698, 8.063, 18.544], [5.363, 4.8, 24.854], [7.802, 8.301, 24.791], [6.378, 9.634, 19.653], [8.007, 10.157, 20.698], [2.985, 2.203, 17.555], [0.108, 8.298, 24.851], [5.034, 3.05, 23.041], [0.189, 7.388, 14.62], [6.51, 10.048, 24.423], [9.173, 8.3, 23.321], [3.123, 0.611, 16.189], [6.76, 1.665, 20.209], [2.564, 5.734, 18.182], [5.034, 6.549, 23.04], [3.921, 4.799, 23.333], [2.508, 10.056, 22.847], [4.069, 4.813, 21.085], [10.494, 0.877, 17.108], [9.981, 5.833, 18.415], [2.741, 3.142, 19.498], [9.025, 6.064, 15.872], [7.988, 6.82, 19.399], [8.217, 6.163, 17.44], [4.951, 6.149, 18.343], [1.438, 9.116, 17.208], [1.143, 0.436, 20.595], [9.062, 1.952, 16.925], [7.214, 4.818, 17.449], [2.676, 0.352, 18.635], [5.659, 7.558, 13.18], [7.547, 1.013, 16.653], [3.176, 9.468, 16.924], [0.006, 3.321, 20.034], [5.241, 6.043, 15.294], [6.261, 0.779, 18.247], [3.095, 4.113, 14.201], [7.145, 7.586, 17.133], [3.314, 8.359, 15.539], [1.478, 2.447, 21.081], [7.457, 5.756, 13.898], [9.116, 6.801, 13.991], [2.122, 7.36, 14.042], [3.886, 3.516, 16.207]]}, "structure_after_r2SCAN": {"cell_angstrom": [10.5, 10.5, 30.0], "elements": "O O O O O O Si O Si Si Si O O O O O Si Si Si O O O O O O Si Si Si O O O Si O O O O Si O O O O Si O O O O Si Si O O Si Si O O Si O O O O O Si Si Si Si O O O Si O O O Si O O Hf O O Hf O Hf O O O Hf O Hf O O O O Hf O Hf Hf Hf Hf O O O O O O Hf O O O Hf O Hf O O O O Hf O O Hf Hf O O O Hf O O Hf O Hf O O O Hf Hf O O O Hf Hf O O O O Hf O O O O O O O Mo O O O Mo O O O O Mo O O In In O O In O Mo In O", "tags": "10111001101101000101001001100010000101111001000010001111001111100101010121112212222122111221211121121122211112112222121221122112211122122111222111111111111111111111111111", "positions_angstrom": [[7.791, 2.637, 9.727], [5.072, 6.774, 6.443], [5.922, 5.726, 9.63], [7.94, 4.338, 11.636], [0.487, 9.84, 9.873], [7.881, 7.636, 6.106], [1.552, 8.604, 6.449], [5.809, 8.234, 10.686], [4.348, 5.345, 9.652], [4.148, 9.952, 6.281], [8.135, 0.089, 11.62], [3.597, 6.424, 10.503], [2.979, 3.093, 6.351], [2.284, 6.28, 12.45], [3.766, 5.393, 8.173], [9.77, 1.144, 8.538], [4.413, 2.364, 6.582], [5.66, 8.822, 12.183], [8.202, 1.289, 8.942], [4.184, 3.876, 10.304], [1.189, 4.68, 7.932], [5.832, 3.13, 6.274], [0.882, 8.098, 11.938], [2.469, 7.542, 7.313], [9.342, 5.638, 5.385], [2.188, 7.152, 10.942], [3.174, 10.037, 11.36], [9.357, 4.074, 5.832], [6.7, 7.83, 8.298], [0.802, 9.751, 7.312], [1.156, 6.629, 9.78], [0.252, 5.694, 8.793], [4.373, 0.968, 5.734], [9.897, 6.681, 7.793], [2.63, 5.498, 5.85], [8.031, 6.855, 10.477], [3.447, 0.871, 8.735], [8.287, 1.645, 12.078], [3.477, 2.978, 12.72], [5.964, 2.589, 11.725], [9.442, 6.141, 12.508], [7.42, 2.819, 6.554], [1.883, 1.278, 8.552], [5.112, 4.98, 12.502], [0.444, 3.66, 5.744], [4.423, 2.023, 8.17], [1.805, 4.212, 6.476], [0.62, 0.262, 8.552], [6.903, 9.855, 12.346], [3.784, 10.035, 7.874], [9.432, 7.019, 6.253], [6.34, 7.835, 6.72], [4.329, 9.723, 12.443], [9.79, 4.984, 9.918], [6.607, 7.181, 9.765], [4.552, 9.576, 17.276], [8.34, 2.939, 5.146], [7.462, 1.465, 7.487], [2.832, 8.659, 10.604], [3.731, 0.623, 10.303], [4.684, 3.541, 11.803], [8.82, 5.572, 11.077], [5.586, 6.012, 13.673], [3.541, 6.37, 6.898], [8.438, 3.956, 7.23], [7.872, 0.071, 9.986], [2.795, 9.296, 5.576], [7.502, 2.834, 11.304], [5.598, 9.187, 6.156], [9.547, 9.927, 12.049], [0.24, 7.899, 5.709], [0.517, 9.62, 11.467], [7.03, 2.924, 22.788], [4.211, 2.136, 18.408], [2.727, 6.41, 19.899], [8.08, 2.766, 18.382], [7.029, 9.925, 22.788], [3.191, 1.17, 23.285], [7.85, 8.224, 13.937], [0.526, 6.419, 24.38], [7.074, 1.172, 24.745], [9.558, 6.421, 22.986], [9.557, 2.921, 22.988], [7.754, 2.932, 20.379], [1.821, 4.67, 24.756], [0.526, 2.919, 24.381], [2.618, 8.097, 21.177], [1.748, 5.6, 15.051], [8.656, 2.886, 15.52], [7.073, 4.672, 24.743], [5.781, 2.919, 24.375], [3.213, 1.166, 21.116], [8.443, 4.67, 23.273], [0.379, 4.351, 18.708], [2.398, 9.885, 20.386], [-0.196, 9.98, 18.572], [-0.62, 1.17, 24.801], [8.195, 4.912, 21.144], [0.56, 3.012, 17.292], [4.634, 1.169, 24.806], [8.359, 10.17, 18.96], [1.762, 0.026, 12.058], [0.527, 9.919, 24.381], [-0.621, 4.671, 24.802], [1.78, 6.423, 22.799], [4.756, 7.054, 20.334], [3.193, 5.448, 16.491], [5.89, 4.054, 20.295], [4.165, 2.868, 20.26], [9.556, 9.919, 22.99], [8.431, 1.209, 21.228], [0.712, 5.794, 20.34], [4.304, 9.92, 22.993], [5.78, 6.418, 24.374], [1.821, 1.173, 24.757], [4.633, 8.168, 24.806], [9.425, 6.709, 20.26], [8.444, 1.17, 23.273], [2.955, 8.416, 18.744], [1.778, 2.924, 22.798], [7.031, 6.424, 22.788], [6.238, 5.909, 20.887], [-0.206, 8.171, 19.325], [1.821, 8.172, 24.755], [3.193, 8.169, 23.283], [8.269, 8.218, 21.196], [5.152, 7.935, 18.465], [4.633, 4.669, 24.806], [7.073, 8.171, 24.742], [5.691, 9.508, 19.676], [7.362, 10.039, 20.631], [2.336, 2.132, 17.431], [-0.621, 8.168, 24.803], [4.304, 2.92, 22.993], [-0.28, 7.699, 14.669], [5.78, 9.918, 24.375], [8.444, 8.169, 23.272], [2.561, 0.518, 16.089], [6.146, 1.532, 20.142], [1.868, 5.592, 18.099], [4.305, 6.419, 22.991], [3.191, 4.669, 23.284], [1.778, 9.926, 22.799], [3.41, 4.71, 21.0], [9.793, 0.67, 16.934], [9.221, 5.576, 18.511], [2.09, 3.032, 19.443], [8.754, 6.11, 15.964], [7.184, 6.712, 19.337], [7.664, 6.081, 17.378], [4.258, 6.191, 18.055], [0.88, 9.009, 17.04], [0.516, 0.148, 20.452], [8.444, 1.859, 16.832], [6.657, 4.756, 17.184], [2.011, 0.25, 18.508], [5.46, 7.553, 13.181], [6.886, 1.001, 16.591], [2.61, 9.397, 16.852], [-0.613, 3.209, 20.118], [4.488, 5.717, 14.843], [5.656, 0.654, 18.203], [2.812, 4.613, 13.612], [6.628, 7.524, 17.046], [2.869, 8.172, 15.552], [0.859, 2.156, 20.979], [7.12, 5.72, 14.058], [8.737, 6.835, 14.115], [1.569, 7.46, 13.973], [3.212, 3.538, 16.327]]}, "run_times": ["melt and quench of 2 cells with the learned potential PET-MAD, 64 runs (170 atoms): 1,964 to 9,350 s each on 4 vCPUs (AMD EPYC, Intel Xeon).", "r²SCAN relaxation, 128 runs (170 atoms): 116 to 1,309 s each on 16 vCPUs (AMD EPYC, Intel Xeon).", "HSE06 single point, 4 runs (170 atoms): 805 to 995 s each on 16 vCPUs (Intel Xeon)."]}